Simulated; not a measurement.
{"material": "amorphous SiO₂/largely crystalline HfO₂ with an oxide layer of Ag", "family": "dipole layers between amorphous silica and largely crystalline hafnia", "design": {"dopant": "Ag", "codopant": null, "share": 50}, "added_cations_1e14_per_cm2": {"Ag": 7.26}, "method": "Learned potentials made this structure. NEP89 quenched the two films, and PET-MAD relaxed them, and then, with every mass set to 25 u, melted the middle of the stack at 5000 K, held it at 3200 K for 4.5 ps, cooled it to 1400 K in 9 ps and then to 100 K, and relaxed it. r²SCAN at 500 eV (PAW, Γ point, dipole correction) then relaxed it for up to 12 steps, towards 0.12 eV/Å. Atoms tagged 0 stayed where the potentials put them, and those tagged 2 moved as one body. The undoped stacks' and crystalline oxides' values were calculated beforehand in the DFT code, with the same PAW files. A threshold shift is the vacuum step of a blank, which is the same stack with a layer of HfO₂, less this stack's.", "check_against_measurements": "This method missed its check: for six elements, differences between mean shifts were 0.32 V off, where 0.25 was allowed and predicting no change gives 0.44. That supports a large change's direction, and not its size. The other quantities are unchecked. No measured shift was compared for Ag.", "limits": "There is no silicon channel, gate metal or fixed charge, and the layer was put at the interface by hand. The potentials have no explicit long-range electrostatics. PET-MAD's energies favour large dipoles more than r²SCAN's do, so it probably exaggerates differences between layers. The slab's free faces can set its gap. The melt's height is fixed by an assumed volume for each oxide, which the added thickness mostly repeats.", "note": "This is one small glass. Its step scatters from glass to glass by 0.6 to 1.2 V, depending on the layer, so only the mean of many is a prediction. A state's shares are as the DFT code divides it among the atoms, and another division would give other shares.", "zero_of_the_shifts": "The blank only adds HfO₂ to HfO₂, which should shift nothing, yet its vacuum step lies 0.26 ± 0.05 V from that of the stack with no layer, for an unknown cause. So the zero of these shifts is unsure by about that much, and those from the blank were mostly more negative than the measured ones.", "threshold_shift_of_all_cells_V": {"mean": -0.943, "standard_error": 0.082, "cells": 121, "mean_from_the_stack_with_no_layer": -0.669}, "r2SCAN": {"vacuum_step_hafnia_less_silica_eV": -1.091, "slab_gap_eV": 1.696, "highest_filled_state_shares": {"O": 0.4, "Si": 0.02, "Hf": 0.01, "Ag": 0.57}, "lowest_empty_state_shares": {"O": 0.37, "Si": 0.01, "Hf": 0.06, "Ag": 0.56}, "threshold_shift_V": 0.175, "largest_force_left_eV_per_angstrom": 0.705, "dopants": {"Ag": {"effective_coordination_number": 3.55, "oxygen_bond_angstrom": 2.347, "share_of_its_oxygens_on_Si": 0.22, "share_of_its_oxygens_on_Hf": 0.83}}, "Si_O_Si_bridges": 44, "oxygens_on_one_Si": 8, "O_O_bonds": 0}, "structure_from_the_learned_potentials": {"cell_angstrom": [10.5, 10.5, 29.0], "elements": "O O O O O O O O O O Si O O Si O Si O Si Si Si O O Si O Si Si O O O O O O O O O Si Si Si Si O O O O Si Si Si Si O O O O O O Si O Si Si Si O Si Si O O O Si O O O O O O O O O Hf O O Hf O O O O Hf Hf O Hf Hf O O O O O O O Hf Hf Hf O O O Hf O O O O Hf O O O O O Hf Hf O O O O Hf O O O Hf Hf O O Hf Hf O O O Hf O Hf O O Hf Hf O Hf O Hf O O O Ag Ag O O O Ag Ag Ag Ag O Ag Ag", "tags": "111111010110011001101100110001111110100000001100101011010100010101000000212212122222111121121111122112211112221212222211212122112222211111212211111111111111", "positions_angstrom": [[1.697, 6.057, 12.403], [4.888, 5.423, 15.367], [9.471, 9.999, 10.901], [1.398, 0.457, 10.066], [9.935, 5.437, 11.339], [9.889, 5.764, 13.933], [4.453, 9.65, 6.979], [0.564, 1.797, 14.536], [8.537, 1.467, 6.53], [8.159, 7.122, 10.534], [3.318, 6.053, 12.228], [7.376, 3.233, 5.217], [0.946, 4.693, 7.219], [3.728, 3.024, 12.417], [5.827, 0.227, 10.895], [6.876, 3.673, 9.141], [5.668, 2.308, 6.742], [5.437, 0.728, 12.393], [1.535, 2.027, 10.513], [7.638, 4.477, 6.258], [7.629, 4.594, 10.244], [6.981, 2.118, 9.596], [7.037, 1.801, 6.002], [3.736, 7.984, 9.038], [10.159, 1.561, 13.13], [10.455, 10.291, 9.692], [4.227, 7.091, 6.631], [0.634, 2.072, 6.811], [2.06, 8.692, 7.112], [9.933, 10.415, 13.31], [3.914, 4.589, 12.59], [3.86, 6.154, 10.686], [6.372, 0.475, 13.72], [7.204, 3.942, 14.995], [10.311, 7.909, 12.43], [10.15, 5.696, 7.243], [7.098, 7.585, 11.67], [1.544, 3.213, 7.548], [5.978, 0.838, 9.39], [6.539, 0.26, 5.626], [0.088, 8.867, 8.945], [5.784, 6.479, 8.608], [7.687, 3.846, 7.756], [4.573, 2.698, 7.868], [2.1, 2.063, 14.962], [4.826, 7.102, 9.814], [0.469, 8.68, 7.363], [9.09, 5.178, 6.118], [5.772, 7.96, 10.811], [5.279, 3.87, 8.783], [7.82, 8.817, 12.475], [10.352, 9.984, 6.587], [2.949, 2.494, 11.115], [9.393, 9.242, 12.321], [9.738, 0.863, 8.717], [0.096, 6.296, 12.582], [5.798, 6.813, 7.0], [8.853, 5.721, 10.189], [4.536, 1.378, 8.824], [9.944, 0.983, 7.117], [3.575, 8.362, 7.449], [6.72, 6.475, 12.78], [6.461, 5.6, 6.172], [3.982, 7.134, 13.194], [6.073, 9.755, 6.842], [4.085, 0.093, 13.051], [9.519, 5.755, 8.736], [6.605, 8.215, 6.69], [3.15, 3.108, 7.208], [6.627, 10.364, 8.258], [1.504, 2.949, 9.136], [10.481, 7.232, 6.846], [4.764, 1.345, 21.965], [2.839, 0.727, 15.549], [1.262, 8.066, 23.355], [1.259, 9.32, 21.772], [7.465, 6.99, 15.464], [6.511, 5.482, 22.254], [9.999, 4.616, 16.629], [1.264, 6.595, 21.967], [6.51, 4.107, 23.725], [8.258, 9.322, 21.772], [10.011, 5.484, 22.255], [4.764, 2.815, 23.356], [10.284, 8.034, 19.746], [1.601, 7.245, 19.771], [5.714, 3.978, 16.425], [1.357, 5.982, 18.217], [8.261, 6.598, 21.965], [4.994, 2.07, 15.879], [2.891, 2.601, 13.71], [1.265, 4.069, 21.775], [4.558, 0.016, 17.714], [6.593, 10.259, 20.056], [4.605, 9.602, 19.51], [1.205, 1.444, 19.661], [1.085, 4.104, 17.69], [3.013, 1.667, 23.782], [3.011, 4.108, 23.733], [2.848, 8.52, 19.177], [6.448, 6.375, 18.536], [10.007, 1.668, 23.782], [3.014, 6.919, 23.783], [5.321, 7.96, 18.71], [5.218, 2.369, 12.31], [4.741, 0.106, 14.952], [5.262, 2.784, 18.32], [6.511, 9.359, 23.73], [8.262, 1.35, 21.956], [4.762, 6.597, 21.963], [3.025, 5.615, 20.214], [10.009, 0.232, 22.256], [4.376, 4.218, 19.601], [6.51, 6.916, 23.782], [10.012, 6.918, 23.781], [4.768, 9.321, 21.77], [4.759, 4.07, 21.774], [3.011, 0.233, 22.255], [3.042, 0.532, 20.146], [0.067, 3.081, 19.05], [1.261, 1.345, 21.972], [8.568, 5.313, 15.398], [4.763, 8.066, 23.354], [10.073, 0.315, 20.135], [3.012, 9.359, 23.724], [8.262, 2.816, 23.351], [3.527, 1.666, 17.481], [4.716, 5.272, 17.936], [8.262, 4.074, 21.769], [6.516, 1.665, 23.779], [8.261, 8.067, 23.356], [10.01, 4.11, 23.726], [6.514, 0.23, 22.254], [1.587, 0.929, 17.846], [7.323, 4.959, 17.323], [5.567, 6.968, 14.415], [8.604, 9.363, 19.605], [8.808, 2.338, 13.319], [1.262, 2.818, 23.359], [2.729, 3.087, 18.908], [3.012, 5.48, 22.259], [10.007, 9.36, 23.727], [8.492, 10.367, 17.806], [6.285, 5.211, 20.11], [9.483, 6.083, 18.474], [10.104, 0.743, 16.596], [7.946, 7.633, 18.824], [2.22, 3.104, 16.236], [0.463, 2.085, 11.777], [6.943, 1.358, 18.101], [7.78, 1.591, 15.203], [8.431, 3.531, 19.534], [7.302, 3.856, 12.588], [5.057, 8.698, 15.356], [3.782, 7.53, 17.039], [7.817, 8.945, 16.323]]}, "structure_after_r2SCAN": {"cell_angstrom": [10.5, 10.5, 29.0], "elements": "O O O O O O O O O O Si O O Si O Si O Si Si Si O O Si O Si Si O O O O O O O O O Si Si Si Si O O O O Si Si Si Si O O O O O O Si O Si Si Si O Si Si O O O Si O O O O O O O O O Hf O O Hf O O O O Hf Hf O Hf Hf O O O O O O O Hf Hf Hf O O O Hf O O O O Hf O O O O O Hf Hf O O O O Hf O O O Hf Hf O O Hf Hf O O O Hf O Hf O O Hf Hf O Hf O Hf O O O Ag Ag O O O Ag Ag Ag Ag O Ag Ag", "tags": "111111010110011001101100110001111110100000001100101011010100010101000000212212122222111121121111122112211112221212222211212122112222211111212211111111111111", "positions_angstrom": [[1.727, 5.965, 12.394], [4.947, 5.072, 15.084], [9.529, 10.036, 10.906], [1.458, 0.421, 9.97], [9.948, 5.412, 11.321], [9.909, 5.816, 13.906], [4.453, 9.65, 6.979], [0.755, 1.706, 14.514], [8.537, 1.467, 6.53], [8.189, 7.132, 10.501], [3.34, 5.956, 12.185], [7.376, 3.233, 5.217], [0.946, 4.693, 7.219], [3.841, 2.918, 12.309], [5.876, 0.15, 10.857], [6.876, 3.673, 9.141], [5.668, 2.308, 6.742], [5.519, 0.617, 12.377], [1.636, 1.972, 10.461], [7.638, 4.477, 6.258], [7.628, 4.598, 10.242], [6.978, 2.122, 9.604], [7.037, 1.801, 6.002], [3.736, 7.984, 9.038], [10.34, 1.484, 13.113], [10.484, 10.297, 9.67], [4.227, 7.091, 6.631], [0.634, 2.072, 6.811], [2.06, 8.692, 7.112], [10.082, 10.346, 13.299], [3.968, 4.488, 12.434], [3.846, 6.148, 10.648], [6.5, 0.358, 13.666], [7.379, 3.826, 14.772], [10.403, 7.881, 12.338], [10.15, 5.696, 7.243], [7.161, 7.587, 11.666], [1.544, 3.213, 7.548], [5.978, 0.838, 9.39], [6.539, 0.26, 5.626], [0.088, 8.867, 8.945], [5.784, 6.479, 8.608], [7.687, 3.846, 7.756], [4.573, 2.698, 7.868], [2.316, 1.946, 14.892], [4.832, 7.103, 9.814], [0.469, 8.68, 7.363], [9.09, 5.178, 6.118], [5.789, 7.905, 10.855], [5.279, 3.87, 8.783], [7.919, 8.804, 12.457], [10.352, 9.984, 6.587], [3.094, 2.374, 10.995], [9.492, 9.219, 12.29], [9.738, 0.863, 8.717], [0.139, 6.27, 12.544], [5.798, 6.813, 7.0], [8.859, 5.714, 10.184], [4.536, 1.378, 8.824], [9.944, 0.983, 7.117], [3.575, 8.362, 7.449], [6.878, 6.472, 12.807], [6.461, 5.6, 6.172], [4.031, 6.989, 13.193], [6.073, 9.755, 6.842], [4.202, -0.045, 13.041], [9.519, 5.755, 8.736], [6.605, 8.215, 6.69], [3.15, 3.108, 7.208], [6.627, 10.364, 8.258], [1.504, 2.949, 9.136], [10.481, 7.232, 6.846], [5.162, 1.287, 21.658], [3.019, 0.597, 15.467], [1.659, 8.008, 23.048], [1.657, 9.262, 21.465], [7.372, 6.61, 15.882], [6.908, 5.424, 21.947], [10.352, 4.55, 16.445], [1.662, 6.537, 21.66], [6.908, 4.049, 23.418], [8.656, 9.264, 21.465], [10.409, 5.426, 21.948], [5.161, 2.757, 23.049], [10.678, 7.989, 19.452], [1.985, 7.195, 19.523], [5.91, 3.761, 16.203], [1.838, 6.063, 17.845], [8.659, 6.54, 21.658], [5.171, 1.926, 15.721], [3.001, 2.473, 13.581], [1.662, 4.011, 21.468], [4.888, -0.129, 17.37], [6.98, 10.184, 19.764], [5.054, 9.49, 19.186], [1.515, 1.55, 19.474], [1.482, 4.126, 17.522], [3.411, 1.609, 23.475], [3.409, 4.05, 23.426], [3.279, 8.482, 19.107], [6.887, 6.317, 18.009], [10.404, 1.611, 23.475], [3.411, 6.861, 23.476], [5.718, 7.889, 18.266], [5.329, 2.265, 12.277], [4.913, -0.048, 14.95], [5.514, 2.653, 18.154], [6.908, 9.301, 23.423], [8.66, 1.292, 21.649], [5.159, 6.539, 21.656], [3.394, 5.577, 19.919], [10.407, 0.174, 21.948], [4.812, 4.226, 19.325], [6.908, 6.858, 23.475], [10.409, 6.86, 23.474], [5.165, 9.264, 21.463], [5.156, 4.012, 21.467], [3.409, 0.175, 21.948], [3.487, 0.606, 19.724], [0.42, 3.182, 18.896], [1.658, 1.287, 21.665], [8.733, 5.11, 15.379], [5.161, 8.008, 23.047], [10.432, 0.299, 19.857], [3.409, 9.302, 23.417], [8.659, 2.758, 23.044], [3.755, 1.519, 17.442], [5.086, 5.199, 17.611], [8.659, 4.016, 21.462], [6.914, 1.608, 23.472], [8.658, 8.009, 23.049], [10.408, 4.052, 23.419], [6.911, 0.172, 21.947], [1.78, 0.924, 17.686], [7.643, 4.44, 17.221], [5.613, 6.725, 14.354], [9.011, 9.294, 19.33], [9.014, 2.294, 13.292], [1.659, 2.76, 23.052], [3.035, 3.117, 18.709], [3.41, 5.422, 21.952], [10.404, 9.302, 23.42], [8.792, 10.217, 17.548], [6.641, 5.266, 19.756], [9.909, 6.306, 17.848], [10.283, 0.731, 16.392], [8.325, 7.549, 18.576], [2.51, 3.012, 16.116], [0.631, 2.011, 11.765], [7.289, 1.314, 17.889], [7.928, 1.44, 15.078], [8.687, 3.628, 19.109], [7.423, 3.628, 12.445], [5.324, 8.507, 15.269], [3.836, 7.255, 16.89], [7.446, 9.034, 16.165]]}, "run_times": ["melt and quench of 2 cells with the learned potential PET-MAD, 64 runs (156 atoms): 2,082 to 5,046 s each on 4 vCPUs (AMD EPYC, Intel Xeon).", "r²SCAN relaxation, 124 runs (156 atoms): 103 to 966 s each on 16 vCPUs (AMD EPYC, Intel Xeon).", "HSE06 single point, 4 runs (156 atoms): 426 to 676 s each on 16 vCPUs (AMD EPYC, Intel Xeon)."]}